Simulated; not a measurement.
{"formula": "NiRhF6", "space_group": "R-3", "property": "Bader charges", "method": {"name": "r²SCAN+U (U = 2.4 eV on Ni), with Bader's analysis of the density", "program": "our DFT code", "known_error": "In our tests on over 100 crystals, our DFT code's and VASP's mean charges of an element differed by 0.01 e in the median, and by about 0.3 e at most, in perchlorates, where our DFT code's match a calculation with all the electrons."}, "notes": ["A Bader charge is not an oxidation state: in a salt it's usually smaller, and in an alloy it also counts how the atoms share the space.", "Our own script averages the atoms' charges, and gives any maximum of the density on a bond between two like atoms of a non-metal or metalloid to those atoms.", "The remaining notes are on the crystal's structure and ground state.", "r²SCAN+U can choose the wrong magnetic order, or give one to a crystal that really has none."], "caution": "The crystal's structure or ground state is in some doubt; see the notes after the results.", "values": {"mean_charges_e": {"Ni": 1.56, "Rh": 2.05, "F": -0.6}, "mean_basin_volumes_Å3": {"Ni": 8.6, "Rh": 10.4, "F": 12.7}}, "structure": {"cell": {"a": 4.933, "c": 13.535}, "sites": [["Ni", "3a", 0, 0, 0], ["Rh", "3b", 0, 0, 0.5], ["F", "18f", 0.01, 0.3584, 0.2495]], "relaxed_in": "r²SCAN+U (U = 2.4 eV on Ni)", "starting_structure": "a calculated one from the Open Quantum Materials Database"}, "ground_state": {"method": "r²SCAN+U", "program": "our DFT code", "energy_above_hull_meV_per_atom": 0, "magnetic_order": "ferromagnetic"}, "notes_on_the_results": {"notes": ["The remaining notes are on the crystal's structure and ground state.", "The crystal's relaxation began in space group P-1 with 8 atoms in the primitive cell, and ended within 0.03 Å of the higher symmetry of space group R-3.", "The crystal has moments on Rh, which has no U, and in our tests on such compounds the gap in r²SCAN+U was typically a third of HSE06's.", "The ground state leaves out spin–orbit coupling, which is strong on Rh, and can change or remove the moments, and with them the order and any gap."]}, "run_times": {"this_property": ["Our DFT code, r²SCAN+U single point with Bader charges (8 atoms, 8×8×8 k-mesh, spin-polarised): 39 s on 4 vCPUs (AMD EPYC)."]}}